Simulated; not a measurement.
{"formula": "Ag3AsO4", "space_group": "C2/c", "property": "electronic permittivity and Born charges", "method": {"name": "HSE06 perturbation theory, with the ions held, on the structure from r²SCAN", "program": "dft", "known_error": "In our tests of HSE06 on 19 crystals without moments, the electronic permittivity was typically 2% from the measured one, and at worst 35% too low."}, "notes": ["The indices and the reflectance, at normal incidence, hold well below the gap and above the vibrations, and the polarisability is by Clausius and Mossotti's relation. A single permittivity is a mean over directions, and the single index and the reflectance follow from the mean electronic permittivity. The principal indices are listed lowest first, and the birefringence is their spread.", "Tensors have x along a and y in the plane of a and b, and a Born tensor is that of the atom at its site's listed position, with a row for each direction of the field. An element's sites are numbered in the structure's order.", "The structure's stability wasn't tested in HSE06.", "The remaining notes are on the crystal's structure and ground state.", "r²SCAN puts Cu's and Ag's filled d levels too high, so such a compound's gap is typically 0.8 to 1.5 eV too narrow, and can close."], "caution": "Some of these results are doubtful; see the notes after them.", "structure": {"cell": {"a": 10.14, "b": 4.985, "c": 10.296, "beta": 115.47}, "sites": [["Ag", "4a", 0, 0, 0], ["Ag", "8f", 0.2348, 0.4473, 0.0924], ["As", "4e", 0, 0.5202, 0.25], ["O", "8f", 0.0897, 0.3252, 0.3973], ["O", "8f", 0.1214, 0.2841, 0.7195]], "relaxed_in": "r²SCAN", "starting_structure": "a guess, made by putting other elements into another crystal's structure, and relaxing or resizing it with learned potentials"}, "values": {"electronic_permittivity": 4.22, "refractive_index": 2.06, "principal_refractive_indices": [2.041, 2.051, 2.073], "birefringence": 0.032, "reflectance_below_the_gap": 0.119, "electronic_polarisability_Å3_per_formula_unit": 14.5, "electronic_permittivity_tensor": [[4.18, 0, -0.04], [0, 4.21, 0], [-0.04, 0, 4.29]], "born_charges_e": [{"site": "Ag1", "mean": 1.43, "tensor": [[1.14, -0.27, -0.23], [-0.4, 1.61, -0.17], [-0.23, -0.06, 1.53]]}, {"site": "Ag2", "mean": 1.25, "tensor": [[1.12, -0.26, 0.15], [-0.09, 1.21, -0.35], [0.14, -0.24, 1.44]]}, {"site": "As", "mean": 3.28, "tensor": [[3.37, 0, -0.01], [0, 2.89, 0], [0.39, 0, 3.59]]}, {"site": "O1", "mean": -1.79, "tensor": [[-1.41, -0.02, -0.19], [0.04, -1.86, 0.23], [-0.21, 0.57, -2.08]]}, {"site": "O2", "mean": -1.82, "tensor": [[-1.95, 0.35, 0.16], [0.38, -1.59, -0.07], [-0.01, 0.18, -1.91]]}]}, "ground_state": {"method": "r²SCAN", "program": "dft", "energy_above_hull_meV_per_atom": 0, "magnetic_order": "none"}, "notes_on_the_results": {"notes": ["Where the gap without exact exchange is narrow or closed, as it is here, HSE06's electronic permittivity can be far off."]}, "run_times": {"this_property": ["HSE06 single point (16 atoms, 50 k-points): 18 s on 16 vCPUs (AMD EPYC).", "HSE06 DFPT permittivity and Born charges with their ground state (16 atoms, 50 k-points, further k-points of its own for the field's response): 4.9 min on 32 vCPUs (Intel Xeon).", "Together these used 2.7 vCPU-hours."]}}